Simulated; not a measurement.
{"formula": "PrCuGe2", "space_group": "Cmcm", "property": "orbital make-up of the electronic states", "method": {"name": "r²SCAN, with Löwdin's projections of the states", "program": "our DFT code", "known_error": "In our tests on 61 crystals, our DFT code and VASP agreed within 0.05 eV on a centre and 1 point on a share nine times in ten, but another choice of orbitals often changes a share by 10 to 60% of itself, and typically moves a centre by 0.1 eV, or by 0.3 for an early metal's d and 0.7 for a metal's p."}, "notes": ["Our DFT code projects the states on free atoms' orbitals, made orthogonal by Löwdin's method, and our own script averages over energy, so counts and shares are approximate.", "A shell's centre is the mean energy of the middle 80% of its filled states, over all its element's atoms, and its marks are the means around their 10% and 90% points. Its count includes its share of the bonds, so a formally empty shell has one too.", "Energies are from the Fermi level, and states are counted down to −12 eV, or −17 for Pr 5d, Ge 4s and Ge 4p. A shell may have gaps between its marks, so its centre is a mean and needn't be a level. Weight in a distant band can pull a mark far out, and the centre too.", "Densities of states are of both spins, and are converged to about 5%, except beside narrow peaks and in dips. Those at the Fermi level are averaged over about 0.1 eV, so beside a steep edge they take in its tail.", "The rest of the states lies in shells that aren't named, such as most elements' outer s, or in no orbital, as between the atoms. Most metals' empty p shells aren't projected on, so their neighbours' counts and shares take in part of that weight.", "The d shell of Pr is wide enough to take in part of the neighbours' states, so its weight in the filled states and at the Fermi level can be too high.", "The remaining notes are on the crystal's structure and ground state.", "Pr is calculated as trivalent, with its 4f electrons held in the core, so their moment and levels are left out. Its PAW file is pslibrary's, regenerated with an added f projector that was set by agreement with VASP."], "values": {"filled_shells": {"Pr 5d": {"electrons_per_atom": 2.3, "centre_eV": -2.74, "lower_mark_eV": -8.2, "upper_mark_eV": -0.6}, "Cu 3d": {"electrons_per_atom": 9.7, "centre_eV": -3.85, "lower_mark_eV": -4.7, "upper_mark_eV": -2.7}, "Ge 4s": {"electrons_per_atom": 1.4, "centre_eV": -8.99, "lower_mark_eV": -11.2, "upper_mark_eV": -3.4}, "Ge 4p": {"electrons_per_atom": 2.9, "centre_eV": -3.4, "lower_mark_eV": -7.3, "upper_mark_eV": -1.1}}, "states_at_the_fermi_level_per_eV_per_atom": 0.22, "mean_states_per_eV_per_atom_in_ranges_from_the_fermi_level": {"−1.5 to 0 eV": 0.36, "−0.3 to 0 eV": 0.22, "0 to 0.3 eV": 0.21, "0 to 1.5 eV": 0.35}, "shares_at_the_fermi_level_percent": {"Pr 5d": 39, "Ge 4p": 37, "Ge 4s": 10, "Cu 3d": 7, "the rest": 7}, "states_at_the_fermi_level_per_eV_per_atom_of_its_element": {"Pr 5d": 0.35, "Cu 3d": 0.061, "Ge 4s": 0.046, "Ge 4p": 0.16}}, "structure": {"cell": {"a": 4.304, "b": 17.265, "c": 4.211}, "sites": [["Pr", "4c", 0, 0.1046, 0.25], ["Cu", "4c", 0, 0.3233, 0.25], ["Ge", "4c", 0, 0.4608, 0.25], ["Ge", "4c", 0, 0.751, 0.25]], "relaxed_in": "r²SCAN", "starting_structure": "a calculated one from the Materials Project"}, "ground_state": {"method": "r²SCAN", "program": "our DFT code", "energy_above_hull_meV_per_atom": 0, "magnetic_order_without_4f_moments": "none"}, "notes_on_the_results": {"notes": ["Within 1.5 eV of the Fermi level the density of states, per eV and atom and averaged over about 0.1 eV, is highest (0.55) at the upper end of that range. Within 1.5 eV of the Fermi level it is lowest (0.18) at +0.05 eV."]}, "run_times": {"this_property": ["Our DFT code, r²SCAN single point with density of states (8 atoms, 9×9×9 k-mesh, 16×16×16 k-mesh for the density of states): 26 s on 16 vCPUs (AMD EPYC)."]}}